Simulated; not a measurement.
{"formula": "SmCr4Al8", "space_group": "I4/mmm", "property": "Bader charges", "method": {"name": "r²SCAN, with Bader's analysis of the density", "program": "our DFT code", "known_error": "In our tests on ten compounds of lanthanides with 4f in the core, our DFT code's charge on the lanthanide was 0.03 to 0.08 e higher than VASP's, and no other element's differed by more."}, "notes": ["Sites are numbered by element in the order of the structure's list, and are given only where an element's atoms differ by 0.05 e or more.", "A Bader charge is not an oxidation state: in a salt it's usually smaller, and in an alloy it also counts how the atoms share the space.", "Our own script averages the atoms' charges, and gives any maximum of the density on a bond between two like atoms of a non-metal or metalloid to those atoms.", "Electrons between the atoms, as in an electride, count as an atom's unless the density has a maximum there.", "The remaining notes are on the crystal's structure and ground state.", "Sm is calculated as trivalent, with its 4f electrons held in the core, so their moment and levels are left out. Its PAW file is pslibrary's, regenerated with an added f projector that was set by agreement with VASP.", "r²SCAN can give a metal moments that are too large, or that the real one lacks, and can choose the wrong order."], "structure": {"cell": {"a": 9.058, "c": 5.201}, "sites": [["Sm", "2a", 0, 0, 0], ["Cr", "8f", 0.25, 0.25, 0.25], ["Al", "8i", 0.3497, 0, 0], ["Al", "8j", 0.2734, 0.5, 0]], "relaxed_in": "r²SCAN", "starting_structure": "a calculated one from the Materials Project"}, "values": {"mean_charges_e": {"Sm": 1.4, "Cr": -0.46, "Al": 0.05}, "charges_of_unlike_sites_e": {"Al1": 0.12, "Al2": -0.02}, "mean_basin_volumes_Å3": {"Sm": 19.0, "Cr": 16.6, "Al": 16.0}}, "ground_state": {"method": "r²SCAN", "program": "our DFT code", "energy_above_hull_meV_per_atom": 0, "magnetic_order_without_4f_moments": "antiferromagnetic"}, "run_times": {"this_property": ["Our DFT code, r²SCAN single point with Bader charges (26 atoms, 250 k-points, spin-polarised): 51 s on 16 vCPUs (AMD EPYC)."]}}